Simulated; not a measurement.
{"formula": "LiTaO3", "space_group": "R3c", "property": "a dopant's or impurity's charge states, levels and formation energy", "of": {"defect": "P on Li's site"}, "series": ["Guests on Li's site in LiTaO3 (R3c)", "P on Li's site in different crystals"], "results": {"r²SCAN": {"method": {"name": "r²SCAN supercell at one k-point, searched from several starting structures in PBEsol, corrected for its size, and set against HSE06's band edges, with the energies of the states that are stable or nearly so from a larger supercell of 190 atoms", "program": "VASP 6.6.1 for the supercells and the alignment of the band edges, and our DFT code for the host's permittivities, gap in HSE06 and competing phases, with our own scripts for the search, the relaxations and the size correction", "known_error": "As it's run here, against 16 measured levels of s and p elements on a site (12 in Si or Ge), this method was 0.09 eV off on average, or 7% of the gap (34% at worst), where guessing mid-gap is 31% off. That passed our mark. It gave no value for 2 more. The tests of the method as it's run here weren't blind: the calculation, and our rules for which values count, were refined after results on those cases had been seen, though nothing was fitted to them. Formation energies were checked only for 8 interstitial 3d metals in Si, and were 0.43 eV (16%) from measured ones on average, and mostly too low.", "formation_energies": "They are VASP's, all lowered by 0.06 eV, which is our DFT code's difference from it on single points at a charge of +4, each with its own elements. That is because VASP's PAW files here are lighter."}, "values": {"host_band_gap_in_HSE06_eV": 5.44, "stable_charges": [4, 2], "further_charges_may_be_stable": true, "transition_levels": [{"charges": "+4/+2", "above_valence_band_eV": 3.46, "below_conduction_band_eV": 1.98}], "formation_energy_with_fermi_level_at_valence_band_top_eV": {"+4": -11.81, "+3": -7.54, "+2": -4.89}, "formation_energy_with_fermi_level_in_mid_gap_eV": -0.94, "growth_for_these_energies": {"favours_the_defect": "most", "chemical_potentials_from_elements_at_0_K_eV": {"P": -0.16, "Li": -2.07}, "in_equilibrium_with": ["solid TaP₂ (structure by analogy)", "solid Li₃PO₄ from the Materials Project", "solid LiTa₃O₈ from the Materials Project"]}}, "bader_charges": {"method": "Bader's partition of r²SCAN's density in our DFT code, on VASP's structures and spins, in units of e. They are usually much smaller than formal charges.", "by_the_cell's_charge": {"+4": {"guest": 3.72, "atom_that_it_replaces": 0.91, "nearest_neighbours": [{"element": "O", "count": 6, "mean_charge": -1.43, "in_the_perfect_crystal": -1.32}]}, "+2": {"guest": 2.53, "atom_that_it_replaces": 0.91, "nearest_neighbours": [{"element": "O", "count": 3, "mean_charge": -1.51, "in_the_perfect_crystal": -1.32}]}}}, "second_code": {"method": "Our DFT code repeated the stable states in r²SCAN as single points on VASP's structures and spins, with its own PAW files and its own energies of the elements. It then searched each for a lower electronic state, with the spin free and the atoms held. The structures, the band edges, any change in a larger supercell and any hydrogen-like estimate are taken from the first calculation, so those aren't checked.", "levels_above_valence_band": {"(+4/+2)": {"VASP_eV": 3.46, "dft_eV": 3.49, "difference_as_percent_of_the_gap": 0.6}}, "formation_energy_from_the_elements_in_mid_gap": {"VASP_eV": 1.03, "dft_eV": 0.97, "difference_as_percent": -5.9}, "search_by_charge": {"+4": "It found no state more than 0.05 eV lower.", "+2": "It found no state more than 0.05 eV lower."}}}, "HSE06": {"method": {"name": "HSE06 supercell at one k-point, with the atoms relaxed from where r²SCAN left them after a search in PBEsol, and corrected for its size, with r²SCAN's changes of energy in a larger supercell of 190 atoms", "program": "Our DFT code, after the semilocal runs in VASP 6.6.1, with our own scripts for the search, the relaxations and the size correction", "known_error": "As it's run here, against 18 measured levels of s and p elements on a site (13 in Si or Ge), this method was 0.08 eV off on average, or 9% of the gap (36% at worst), and mostly too high, where guessing mid-gap is 32% off. That passed our mark. The tests of the method as it's run here weren't blind: the calculation, and our rules for which values count, were refined after results on those cases had been seen, though nothing was fitted to them."}, "values": {"host_band_gap_eV": 5.43, "stable_charges": null, "transition_levels": [{"charges": "+4/+2", "above_valence_band_eV": 3.62, "below_conduction_band_eV": 1.81}, {"charges": "+2/+1", "above_valence_band_eV": null, "below_conduction_band_eV": null}, {"charges": "+1/0", "above_valence_band_eV": null, "below_conduction_band_eV": null}]}, "second_code": {"method": "For a random sample, VASP repeated this study in HSE06 with its own PAW files, from the same structures of r²SCAN's, which it relaxed. It shares the host's gap, the step from the supercell's k-point to the valence-band top, the permittivity and r²SCAN's changes in a larger supercell. It tried only the spins that r²SCAN had, and made no search for a lower state.", "levels_above_valence_band": {"(+4/+2)": {"dft_eV": 3.62, "VASP_eV": 3.59, "difference_as_percent_of_the_gap": -0.5}}, "formation_energy_from_the_elements_in_mid_gap": {"dft_eV": 0.49, "VASP_eV": 0.53, "difference_as_percent": 7.1}}}, "DD-RSH-CAM": {"method": {"name": "DD-RSH-CAM supercell at one k-point, with the atoms relaxed from where r²SCAN left them after a search in PBEsol, and corrected for its size, with r²SCAN's changes of energy in a larger supercell of 190 atoms", "program": "Our DFT code, after the semilocal runs in VASP 6.6.1, with our own scripts for the search, the relaxations and the size correction", "known_error": "As it's run here, against 16 measured levels of s and p elements on a site (13 in Si or Ge), this method was 0.10 eV off on average, or 10% of the gap (42% at worst), and mostly too high, where guessing mid-gap is 31% off. That passed our mark. It gave no value for 2 more. The tests of the method as it's run here weren't blind: the calculation, and our rules for which values count, were refined after results on those cases had been seen, though nothing was fitted to them."}, "values": {"host_band_gap_eV": 6.54, "stable_charges": null, "transition_levels": [{"charges": "+4/+2", "above_valence_band_eV": 4.46, "below_conduction_band_eV": 2.08}, {"charges": "+2/+1", "above_valence_band_eV": null, "below_conduction_band_eV": null}, {"charges": "+1/0", "above_valence_band_eV": null, "below_conduction_band_eV": null}]}, "second_code": {"method": "For a random sample, VASP repeated this study in DD-RSH-CAM with its own PAW files, from the same structures of r²SCAN's, which it relaxed. It shares the host's gap, the step from the supercell's k-point to the valence-band top, the permittivity and r²SCAN's changes in a larger supercell. It tried only the spins that r²SCAN had, and made no search for a lower state.", "levels_above_valence_band": {"(+4/+2)": {"dft_eV": 4.46, "VASP_eV": 4.42, "difference_as_percent_of_the_gap": -0.7}}}}}, "agreement": "This defect has no settled list of stable charges in HSE06 or DD-RSH-CAM, so the functionals aren't compared on those, or on whether it has donor or acceptor levels. The one level that can be compared is (+4/+2): r²SCAN, HSE06 and DD-RSH-CAM put it 64%, 67% and 68% of the way up their gaps, and differ by 4% of the gap. Levels that aren't settled in HSE06 and DD-RSH-CAM are left out of this comparison, and may differ more. These results aren't independent: the hybrids start from r²SCAN's structures and spins, or from each other's, and try no other charge, and r²SCAN takes HSE06's band edges.", "formation_energy_from_the_elements_in_mid_gap": {"about": "The guest comes from its element at 0 K, and any atom that it replaces returns to its own, so no compound limits their chemical potentials. The Fermi level is in the middle of HSE06's gap, and each method has its own lowest charge there. The elements have r²SCAN's structures and magnetic orders in each method, but for weak moments and moves worth under 0.05 eV, and any change that r²SCAN found in a larger supercell is added in each. Unless it's noted otherwise, the r²SCAN and rev-vdW-DF2 values are VASP's, shifted by our DFT code's difference from it on single points in r²SCAN. The HSE06 value comes from the same code and supercells as its levels, with no dispersion forces. The rev-vdW-DF2 value comes from single points in VASP on r²SCAN's structures and spins, at each charge within 0.5 eV of the lowest in r²SCAN. HSE06's and rev-vdW-DF2's formation energies haven't been checked against measurements.", "r²SCAN": {"program": "VASP, shifted towards our DFT code", "charge": 4, "energy_eV": 0.97}, "HSE06": {"program": "our DFT code", "charge": 4, "energy_eV": 0.49, "by_charge_with_fermi_level_at_valence_band_top_eV": {"+4": -10.36, "+2": -3.13}}, "rev-vdW-DF2": {"program": "VASP, shifted towards our DFT code", "charge": 4, "energy_eV": 1.06}, "agreement": {"on_the_sign": "they agree", "spread_eV": 0.57, "spread_as_percent_of_the_mean_size": 68}}, "explaining_quantities": {"about": "These are for the first supercell, and the charges that came out stable, except those whose energy is only an estimate. Each functional relaxes from the last one's structure, and stops once it's predicted to gain under 8 meV more (16 in r²SCAN, after its first step), so distances may be a few hundredths of an Å off its own minimum, or still the last one's. One k-point can split bonds that should be equal, by as much as 6% for a soft centre in a narrow gap, and so a splitting of that size doesn't show a real distortion. A guest's move off its site may be false too. Orbitals are Kohn–Sham ones at the supercell's one k-point, which misses the band edges, and count from that functional's own valence-band top with no correction for the cell's charge, so they aren't transition levels. The nearest atoms needn't all be bonded.", "host_band_edges_on_r²SCAN's_structure_with_the_mean_potentials_aligned": {"r²SCAN": {"valence_band_top_eV": 0.0, "conduction_band_bottom_eV": 4.33}, "HSE06": {"valence_band_top_eV": -0.72, "conduction_band_bottom_eV": 4.71}}, "host_static_permittivity_in_r²SCAN_principal_values": [34.2, 39.5, 39.5], "r²SCAN": {"moments_and_shares": "within VASP's atomic spheres", "nearest_atoms_of_the_replaced_atom_Å": {"O": [2.03, 2.03, 2.03, 2.27, 2.28, 2.28]}, "by_charge": {"+4": {"nearest_atoms_Å": {"O": [1.71, 1.71, 1.71, 1.78, 1.78, 1.78]}, "guest_off_its_site_Å": 0.3, "largest_move_of_a_host_atom_Å": 0.46, "the_cell's_moment_μB": 0, "highest_filled_orbital": {"eV": -0.04, "percent_on_the_guest": 0}, "lowest_empty_orbital": {"eV": 4.21, "percent_on_the_guest": 0}}, "+2": {"nearest_atoms_Å": {"O": [1.61, 1.61, 1.61, 2.61, 2.61], "Ta": [2.53]}, "guest_off_its_site_Å": 1.25, "largest_move_of_a_host_atom_Å": 0.43, "the_cell's_moment_μB": 0, "highest_filled_orbital": {"eV": 1.55, "percent_on_the_guest": 22}, "lowest_empty_orbital": {"eV": 4.37, "percent_on_the_guest": 0}}}}, "HSE06": {"moments_and_shares": "Hirshfeld's and Voronoi's, in our DFT code", "nearest_atoms_of_the_replaced_atom_Å": {"O": [2.04, 2.04, 2.05, 2.28, 2.28, 2.29]}, "by_charge": {"+4": {"is_settled": false, "nearest_atoms_Å": {"O": [1.7, 1.7, 1.7, 1.78, 1.78, 1.78]}, "guest_off_its_site_Å": 0.33, "largest_move_of_a_host_atom_Å": 0.49, "the_cell's_moment_μB": 0, "highest_filled_orbital": {"eV": -0.05, "percent_on_the_guest": 0}, "lowest_empty_orbital": {"eV": 5.36, "percent_on_the_guest": 0}}, "+2": {"is_settled": false, "nearest_atoms_Å": {"O": [1.6, 1.6, 1.6, 2.59, 2.6], "Ta": [2.5]}, "guest_off_its_site_Å": 1.25, "largest_move_of_a_host_atom_Å": 0.46, "the_cell's_moment_μB": 0, "highest_filled_orbital": {"eV": 1.7, "percent_on_the_guest": 28}, "lowest_empty_orbital": {"eV": 5.51, "percent_on_the_guest": 0}}}}, "DD-RSH-CAM": {"moments_and_shares": "Hirshfeld's and Voronoi's, in our DFT code", "nearest_atoms_of_the_replaced_atom_Å": {"O": [2.06, 2.06, 2.06, 2.28, 2.29, 2.3]}, "by_charge": {"+4": {"is_settled": false, "nearest_atoms_Å": {"O": [1.69, 1.69, 1.69, 1.77, 1.77, 1.77]}, "guest_off_its_site_Å": 0.34, "largest_move_of_a_host_atom_Å": 0.52, "the_cell's_moment_μB": 0, "highest_filled_orbital": {"eV": -0.03, "percent_on_the_guest": 0}, "lowest_empty_orbital": {"eV": 6.5, "percent_on_the_guest": 0}}, "+2": {"is_settled": false, "nearest_atoms_Å": {"O": [1.59, 1.59, 1.59, 2.59, 2.6], "Ta": [2.52]}, "guest_off_its_site_Å": 1.23, "largest_move_of_a_host_atom_Å": 0.48, "the_cell's_moment_μB": 0, "highest_filled_orbital": {"eV": 2.05, "percent_on_the_guest": 30}, "lowest_empty_orbital": {"eV": 6.64, "percent_on_the_guest": 0}}}}}, "structure": {"host": {"relaxed_in": "r²SCAN", "relaxed_by": "our DFT code", "cell": {"a": 5.137, "c": 13.801}, "sites": [["Li", "6a", 0, 0, 0], ["Ta", "6a", 0, 0, 0.2171], ["O", "18b", 0.0471, 0.3436, 0.286]], "starting_structure": "a measured one from the Crystallography Open Database"}, "defect_in_r²SCAN": {"supercell_vectors_Å": [[5.137, -8.898, 0.0], [-5.137, -8.898, 0.0], [-5.137, -2.966, -9.201]], "the_16_nearest_atoms_from_the_guest_by_charge_Å": {"+4": [["O", 1.49, -0.04, -0.83], ["O", -0.71, 1.32, -0.83], ["O", -0.79, -1.28, -0.83], ["O", 0.79, 1.11, 1.14], ["O", -1.37, 0.13, 1.14], ["O", 0.56, -1.25, 1.14], ["Ta", 0.0, 0.0, 2.84], ["Ta", 2.68, 1.5, 0.34], ["Ta", -0.04, -3.07, 0.34], ["Ta", -2.64, 1.57, 0.35], ["O", 1.5, -2.82, -0.98], ["O", -3.2, 0.11, -0.98], ["O", 1.69, 2.72, -0.97], ["Li", -2.58, -1.49, 1.9], ["Li", 2.58, -1.48, 1.91], ["Li", 0.0, 2.99, 1.91]], "+2": [["O", 1.51, -0.03, 0.54], ["O", -0.73, 1.32, 0.54], ["O", -0.79, -1.3, 0.54], ["Ta", 0.0, 0.0, -2.53], ["O", 1.11, -1.46, -1.85], ["O", -1.82, -0.22, -1.85], ["O", 0.72, 1.69, -1.86], ["Ta", -2.74, -1.47, -0.5], ["Ta", 0.1, 3.11, -0.5], ["Ta", 2.64, -1.64, -0.5], ["O", -3.19, 0.06, 0.58], ["O", 1.64, 2.74, 0.59], ["O", 1.55, -2.79, 0.58], ["Li", 0.04, -3.05, -1.14], ["Li", -2.67, 1.49, -1.14], ["Li", 2.63, 1.57, -1.14]]}}}, "notes": {"on all the methods": ["Charges from +4 to +2 were calculated, in a supercell of 80 atoms whose images lie 10.3 Å apart. There, at one mean-value k-point, away from Γ, VASP relaxed 43 defect structures with PBEsol, and then, with r²SCAN, the best at each charge that the defect held. A relaxation stops, often at its first step in the second functional, once it is predicted to gain under 4 meV more in the first or 8 meV in the second (16 after its first step), and that gain is counted. One that runs out of steps may have up to 50 meV left. The size correction (after Kumagai and Oba) uses a static permittivity of 34 to 39 by axis. Of the structures in PBEsol, 24 began from random distortions, at charges of +4 and +2. Where PBEsol left other forms near the best there, the lowest few were relaxed in r²SCAN too. Last, two in PBEsol began from the best structure of a nearby charge. That stage, with its finds carried to nearby charges, lowered the first supercell's own state by 0.28 eV at +3 and 0.21 eV at +2. Since the first supercell's size can decide between close structures, one more of them, at a charge of +4, was relaxed in r²SCAN in a larger one too. So was one that came of relaxing a winner's structure at a nearby charge in the first supercell, at a charge of +2. For the charge +4 such a structure lies 0.17 eV (3% of HSE06's gap) below the earlier choice there, and 0.18 eV above it in the first supercell. It takes that one's place in both cells. A structure that was replaced didn't go on to the hybrids, in which it could be the lower.", "Only the nearest neighbours are listed, so longer bonds may be left out.", "Every value leaves out spin–orbit coupling, which in r²SCAN narrows the host's gap by 0.12 eV (3%).", "The host was relaxed with its symmetry kept. On a coarser k-mesh that both codes took, VASP's gap with the supercell's PAW files differs from our DFT code's in HSE06 by −0.098 eV (−1.8%), and in DD-RSH-CAM by −0.198 eV (−3.0%). The conduction-band bottom is set by our DFT code's gap, so depths below it from VASP's cells would change by as much against VASP's own.", "DD-RSH-CAM's share of exact exchange comes from the electronic permittivity in r²SCAN, and wasn't made self-consistent. Fitted to the screening in the random-phase approximation on r²SCAN's bands, its inverse range is 1.42 Å⁻¹.", "The search can still miss a lower structure. In 91 settled defects of a random sample, twelve further random starting structures at each charge that they held lowered the least energy at some Fermi level by over 0.1 eV in 11, in r²SCAN's first supercell. The median of those falls was 0.4 eV (17% of the gap), and the largest 1.9 eV. Counting unstable charges too, 27 of 424 states fell by over 0.1 eV. This record's values include no such further random structures.", "At a charge of +3 and +2, the stage with random starts replaced the search's earlier state, for a gain of under 0.5 eV. That earlier state didn't go on to any larger supercell or hybrid, where it could be the lower. ", "To scale any error here, 0.1 eV is 1.8% of this crystal's gap in HSE06. The tests and other runs of ours that the methods' notes cite mostly used earlier builds of the programs."], "on r²SCAN": ["Aligned by the mean electrostatic potential, HSE06's valence-band top lies 0.72 eV below r²SCAN's, and its conduction-band bottom 0.38 eV above r²SCAN's, whose gap is 4.33 eV with the supercell's settings. Unless it is said below, a deep level stays put while those edges move, so its depth changes by that edge's shift.", "With r²SCAN, VASP also relaxed the states that are stable or nearly so in a larger supercell, of 190 atoms whose images lie 13.7 Å apart, and corrected them likewise. That changed their energies by −0.11 eV at +4, +0.04 eV at +3 and −0.09 eV at +2. The results include those changes, while the structures are the first cell's. Any other charge takes the change of the nearest one that was repeated, or of that one's earlier structure where the larger cell chose another. Counting from the valence-band top, and with the structures that the larger cell chose, the first cell alone gave (+4/+2) at 3.45 eV; (+2/+1) not settled; (+1/0) not settled. A still larger cell might move the formation energy by up to as much again, either way.", "The level (+4/+2) takes more than one electron at once (negative U), and there the charge +3 lies 0.81 eV higher. It isn't known whether the defect can turn negative.", "At a charge of +4, it has 6 O at 1.71 to 1.78 Å, where Li had 6 O at 2.04 to 2.28 Å, and lies 0.3 Å off the site. At a charge of +2, it has 3 O at 1.61 Å, where Li had 6 O at 2.04 to 2.28 Å (of which 3 O are now 3.39 Å away), and lies 1.3 Å off the site.", "These further numbers aren't settled. With a calculated band mass of 1.6 free-electron masses, a hydrogen-like model would bind the electron at a charge of +1 by roughly 0.063 eV.", "Whether a charge more negative than +2 is stable isn't known, since that turns on an energy that this method can't give.", "These numbers aren't settled, and are only for information. With the Fermi level at the valence-band top, the formation energy came out at 0.48 eV or less at a charge of +1 and 5.90 eV or less at 0. A bound isn't a run's energy, but that of the next charge with a weakly bound carrier added.", "O₂ is taken as no richer than at 1000 K and 1 bar, and all else is at 0 K. With the Fermi level less than 2.95 eV above the valence-band top its energy is below zero, so it would form until it had pushed the Fermi level back.", "In such a compound of Ta, HSE06's gap may be too wide as well as too narrow, and the levels' depths err with it. The edges' error also passes into the formation energies of charged states, and of those with a shallow or localised carrier.", "The chemical potentials rest on energies at 0 K in r²SCAN, by our DFT code, of the elements, the host and any competing phases, each relaxed within its symmetry and searched for lower magnetic states in small cells. Those phases were picked from lists of known and predicted crystals by earlier calculations and learned potentials' estimates, so one may have been missed. Unmeasured cells that seem to be only the host with a little of the guest weren't counted.", "The potentials depend on a compound of which our lists have no measured structure. If it isn't really so stable, the defect would usually cost less."], "on HSE06": ["Our DFT code then relaxed the perfect cell and three of the defect's structures in HSE06, on the same lattice. The perfect cell's atoms moved by up to 0.02 Å, which gained 0.08 eV, and the defect's structures were given the same moves beforehand. The valence-band top and the gap of 5.43 eV are HSE06's by our DFT code for the crystal's own cell, whose atoms were relaxed likewise, but on a k-mesh and with its symmetry kept. That narrowed the gap by 0.01 eV.", "The study in r²SCAN has these doubts. Whether a charge more negative than +2 is stable isn't known, since that turns on an energy that this method can't give. The hybrid started only from its structures, so a level beside a charge of +1 and 0 isn't settled here either.", "At each structure's end our DFT code searched for a lower electronic state, with the net spin free. The atoms were held in that search, so it can miss a state that is lower only once they have moved. For the states that count it found none more than 0.03 eV lower.", "With r²SCAN, VASP also relaxed the states that are stable or nearly so in a larger supercell, of 190 atoms whose images lie 13.7 Å apart, and corrected them likewise. That changed their energies by −0.11 eV at +4, +0.04 eV at +3 and −0.09 eV at +2. HSE06 wasn't run in that cell, and its energies at those charges are given the same changes. Any other charge takes the change of the nearest one that was repeated, or of that one's earlier structure where the larger cell chose another.", "As the Fermi level rises through the gap, the defect's charge seems to go from +4 to +2, then +1, then 0. (+4/+2) lies 3.62 eV above the valence-band top and 1.81 eV below the conduction-band bottom. It takes more than one electron at once (negative U), and there the charge +3 lies 1.00 eV higher. (+2/+1) isn't settled: at a charge of +1, its electron might trap itself in so polar a crystal, and no distortion that would trap it was calculated. (+1/0) isn't settled: at a charge of +1, its electron might trap itself in so polar a crystal, and no distortion that would trap it was calculated. It isn't known whether the defect can turn negative.", "Counting from the valence-band top, the study from r²SCAN's energies, in HSE06's gap of 5.44 eV on r²SCAN's structure, has (+4/+2) at 3.46 eV; (+2/+1) not settled; (+1/0) not settled. Not all of that study's levels are settled.", "At a charge of +4, it has 6 O at 1.70 to 1.78 Å, where Li had 6 O at 2.05 to 2.29 Å, and lies 0.3 Å off the site. At a charge of +2, it has 3 O at 1.60 Å, where Li had 6 O at 2.05 to 2.29 Å (of which 3 O are now 3.41 Å away), and lies 1.3 Å off the site.", "The defect's own relaxation in HSE06 gained 0.04 eV at +4, 0.04 eV at +3 and 0.04 eV at +2.", "In such a compound of Ta, HSE06's gap may be too wide as well as too narrow, and the levels' depths err with it."], "on DD-RSH-CAM": ["Our DFT code then relaxed the perfect cell and three of the defect's structures in DD-RSH-CAM, on the same lattice. The perfect cell's atoms moved by up to 0.04 Å, which gained 0.30 eV, and the defect's structures were given the same moves beforehand. The valence-band top and the gap of 6.54 eV are DD-RSH-CAM's by our DFT code for the crystal's own cell, whose atoms were relaxed likewise, but on a k-mesh and with its symmetry kept. That narrowed the gap by 0.01 eV. DD-RSH-CAM's share of exact exchange falls from 100% at short range to 22% at long range, which is the inverse of the crystal's electronic permittivity, and is half way between at 0.3 Å. Where a band edge is made of d levels whose shell isn't full, DD-RSH-CAM's gap can be far too wide: by 1 to 3 eV in the monoxides from MnO to NiO (Liu et al., 2020, J. Phys.: Condens. Matter 32, 015502). In our tests it is 0.7 eV too wide in TiO₂, whose shell is empty, and in LiCoO₂, whose cobalt has no moment, it is 6.5 eV where HSE06 gives 4.2.", "The study in r²SCAN has these doubts. Whether a charge more negative than +2 is stable isn't known, since that turns on an energy that this method can't give. The hybrid started only from its structures, so a level beside a charge of +1 and 0 isn't settled here either.", "At each structure's end our DFT code searched for a lower electronic state, with the net spin free. The atoms were held in that search, so it can miss a state that is lower only once they have moved. For the states that count it found none more than 0.03 eV lower.", "With r²SCAN, VASP also relaxed the states that are stable or nearly so in a larger supercell, of 190 atoms whose images lie 13.7 Å apart, and corrected them likewise. That changed their energies by −0.11 eV at +4, +0.04 eV at +3 and −0.09 eV at +2. DD-RSH-CAM wasn't run in that cell, and its energies at those charges are given the same changes. Any other charge takes the change of the nearest one that was repeated, or of that one's earlier structure where the larger cell chose another.", "As the Fermi level rises through the gap, the defect's charge seems to go from +4 to +2, then +1, then 0. (+4/+2) lies 4.46 eV above the valence-band top and 2.08 eV below the conduction-band bottom. It takes more than one electron at once (negative U), and there the charge +3 lies 0.97 eV higher. (+2/+1) isn't settled: at a charge of +1, its electron might trap itself in so polar a crystal, and no distortion that would trap it was calculated. (+1/0) isn't settled: at a charge of +1, its electron might trap itself in so polar a crystal, and no distortion that would trap it was calculated. It isn't known whether the defect can turn negative.", "Counting from the valence-band top, the study from r²SCAN's energies, in HSE06's gap of 5.4 eV, has (+4/+2) at 3.46 eV; (+2/+1) not settled; (+1/0) not settled. That puts (+4/+2) 1.98 eV below HSE06's conduction-band bottom. Not all of that study's levels are settled.", "At a charge of +4, it has 6 O at 1.69 to 1.77 Å, where Li had 6 O at 2.06 to 2.29 Å, and lies 0.3 Å off the site. At a charge of +2, it has 3 O at 1.59 Å, where Li had 6 O at 2.06 to 2.29 Å (of which 3 O are now 3.40 Å away), and lies 1.2 Å off the site.", "The defect's own relaxation in DD-RSH-CAM gained 0.16 eV at +4, 0.22 eV at +3 and 0.20 eV at +2."]}, "run_times": ["HSE06 single point, with a search for lower states, in our DFT code (80 atoms): 482 s on 8 vCPUs (AMD EPYC).", "HSE06 relaxation, with a search for lower states, in our DFT code, 4 runs (80 atoms): 239 to 2,468 s each on 8 vCPUs (AMD EPYC, Intel Xeon).", "HSE06 band edges of the host in our DFT code (10 atoms): 16 s on 16 vCPUs (AMD EPYC).", "HSE06 relaxation of the host's own cell in our DFT code (10 atoms): 72 s on 8 vCPUs (Intel Xeon).", "HSE06 band edges of the host in our DFT code (10 atoms): 183 s on 8 vCPUs (Intel Xeon).", "DD-RSH-CAM single point, with a search for lower states, in our DFT code (80 atoms): 613 s on 8 vCPUs (AMD EPYC).", "DD-RSH-CAM relaxation, with a search for lower states, in our DFT code, 4 runs (80 atoms): 610 to 1,495 s each on 8 vCPUs (AMD EPYC).", "DD-RSH-CAM band edges of the host in our DFT code (10 atoms): 32 s on 16 vCPUs (AMD EPYC).", "DD-RSH-CAM relaxation of the host's own cell in our DFT code (10 atoms): 115 s on 8 vCPUs (AMD EPYC).", "DD-RSH-CAM band edges of the host in our DFT code (10 atoms): 120 s on 8 vCPUs (AMD EPYC).", "HSE06 single point of a reference in our DFT code, 2 runs (1 to 4 atoms): 10 to 20 s each on 8 vCPUs (AMD EPYC).", "r²SCAN single point, with a search for lower states, in our DFT code, 3 runs (80 atoms): 62 to 101 s each on 8 vCPUs (AMD EPYC, Intel Xeon).", "r²SCAN single point of a reference in our DFT code, 2 runs (1 to 4 atoms): 3 s each on 8 vCPUs (AMD EPYC)."]}